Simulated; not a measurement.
{"formula": "C13H19N3O2", "space_group": "P2_1", "property": "Bader charges", "method": {"name": "r²SCAN+rVV10, with Bader's analysis of the density", "program": "our DFT code", "known_error": "In our tests on over 100 crystals, our DFT code's and VASP's mean charges of an element differed by 0.01 e in the median, and by about 0.3 e at most, in perchlorates, where our DFT code's match a calculation with all the electrons."}, "notes": ["Sites are numbered by element in the order of the structure's list, and are given only where an element's atoms differ by 0.05 e or more.", "A Bader charge is not an oxidation state: in a salt it's usually smaller, and in an alloy it also counts how the atoms share the space.", "Our own script averages the atoms' charges, and gives any maximum of the density on a bond between two like atoms of a non-metal or metalloid to those atoms.", "The remaining notes are on the crystal's structure and ground state.", "In a crystal of molecules, the gap in r²SCAN+rVV10 was typically 35 to 45% narrower than by G₀W₀ in our tests."], "values": {"mean_charges_e": {"C": 0.21, "H": 0.03, "O": -1.09, "N": -0.4}, "charges_of_unlike_sites_e": {"C1": 0.49, "C2": -0.07, "C3": -0.06, "C4": 0.35, "C5": 0.26, "C6": 0.01, "C7": 0.34, "C8": 0.5, "C9": 0.02, "C10": 0.0, "C11": 0.98, "C12": -0.02, "C13": -0.03, "H1": 0.09, "H2": 0.05, "H3": 0.01, "H4": 0.01, "H5": 0.05, "H6": 0.05, "H7": 0.04, "H8": 0.04, "H9": 0.04, "H10": 0.0, "H11": 0.02, "H12": 0.03, "H13": 0.02, "H14": 0.01, "H15": 0.04, "H16": 0.04, "H17": 0.03, "H18": 0.01, "H19": 0.04, "N1": -0.4, "N2": -0.73, "N3": -0.08}, "mean_basin_volumes_Å3": {"C": 8.1, "H": 6.8, "O": 13.7, "N": 12.5}}, "structure": {"cell": {"a": 6.093, "b": 11.367, "c": 9.276, "beta": 106.13}, "sites": [["C", "2a", 0.0134, 0, 0.2083], ["C", "2a", 0.0265, 0.2112, 0.1384], ["C", "2a", 0.0781, 0.0992, 0.1225], ["C", "2a", 0.1082, 0.1066, 0.62], ["C", "2a", 0.085, 0.7527, 0.746], ["C", "2a", 0.0871, 0.64, 0.3154], ["C", "2a", 0.1322, 0.6575, 0.6423], ["C", "2a", 0.1609, 0.5349, 0.7098], ["C", "2a", 0.3172, 0.6231, 0.4319], ["C", "2a", 0.3274, 0.6913, 0.5755], ["C", "2a", 0.3501, 0.437, 0.9255], ["C", "2a", 0.4415, 0.4801, 0.0855], ["C", "2a", 0.4703, 0.3276, 0.8922], ["H", "2a", 0.0706, 0.2792, 0.0693], ["H", "2a", 0.1089, 0.0114, 0.6025], ["H", "2a", 0.077, 0.5855, 0.2166], ["H", "2a", 0.0661, 0.7319, 0.2778], ["H", "2a", 0.1645, 0.9571, 0.2816], ["H", "2a", 0.1676, 0.0745, 0.0409], ["H", "2a", 0.1635, 0.4689, 0.6239], ["H", "2a", 0.2732, 0.1315, 0.6946], ["H", "2a", 0.236, 0.8058, 0.797], ["H", "2a", 0.3139, 0.7858, 0.5501], ["H", "2a", 0.3469, 0.5291, 0.4556], ["H", "2a", 0.3565, 0.5619, 0.0995], ["H", "2a", 0.3455, 0.8425, 0.0799], ["H", "2a", 0.3749, 0.996, 0.8892], ["H", "2a", 0.4071, 0.3066, 0.773], ["H", "2a", 0.411, 0.4149, 0.1642], ["H", "2a", 0.4385, 0.2532, 0.9584], ["H", "2a", 0.454, 0.6543, 0.3871], ["H", "2a", 0.4902, 0.6777, 0.6605], ["O", "2a", 0.1097, 0.4113, 0.8924], ["O", "2a", 0.3699, 0.5306, 0.8271], ["N", "2a", 0.088, 0.3298, 0.3603], ["N", "2a", 0.0876, 0.1634, 0.4762], ["N", "2a", 0.1744, 0.2731, 0.4784]], "relaxed_in": "r²SCAN+rVV10", "starting_structure": "a measured one from the Crystallography Open Database"}, "ground_state": {"method": "r²SCAN+rVV10", "program": "our DFT code", "energy_above_hull_meV_per_atom": 222, "magnetic_order": "none"}, "notes_on_the_results": {"notes": ["The basins leave out 3% of the cell, where the density is under 0.001 electrons per bohr³.", "The remaining notes are on the crystal's structure and ground state.", "Its volume ends 6% smaller than in the measured structure from which it began. The calculation leaves out thermal and zero-point expansion."]}, "run_times": {"this_property": ["Our DFT code, r²SCAN+rVV10 single point with Bader charges (74 atoms, 72 k-points): 56 s on 16 vCPUs (Intel Xeon)."]}}